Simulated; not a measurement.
{"property": "hyperfine couplings of a paramagnetic defect, as ESR and ENDOR would see them", "host": "wurtzite GaN", "formula": "GaN", "defect": "S on a site of N next to a vacancy of Ga", "symbol": "S_N–v_Ga", "charge": -1, "spin_S": "1/2", "method": "Every coupling is calculated by DFT, and not measured, in the plane-wave PAW program VASP 6.6.1 (a patched build), with the tensors as in Szász, Hornos, Marsman and Gali (Phys. Rev. B 88, 075202). Each is under its method's name: the screened hybrid HSE06; DD-PBE0, an unscreened hybrid with a share of 1/ε∞ = 0.184 of exact exchange (with ε∞ from r²SCAN in our DFT code); the meta-GGA r²SCAN; or the GGA PBEsol. With less exact exchange a trapped carrier tends to spread further. The cell has 156 sites, on r²SCAN's lattice from our DFT code, with the Γ point alone, a cutoff of 405 eV and the PAW files Ga_d_GW, N and S_GW. The starting structure and the spin came from an earlier search over sites, shapes and spins, in r²SCAN and HSE06 in our DFT code. HSE06 relaxed it at that spin, aiming at forces under 0.05 eV/Å. Each method was then made self-consistent at that one structure and spin, from HSE06's orbitals. To show the one k-point's error, which is probably smaller in the hybrids, PBEsol was also run on a 2×2×2 Monkhorst–Pack mesh. The contact term includes VASP's perturbative term for the core's polarisation at N, which VASP finds with a GGA's potential in every method. It leaves out the frozen core's polarisation at Ga and S. The calculation is scalar-relativistic, with no spin–orbit coupling, and so has no g shift and no orbital term. It has no vibrations either. Nuclear spins, moments and abundances are from EasySpin's table, after Stone (IAEA INDC(NDS)-0658 and 0650).", "lab_check": "For nuclei other than transition-metal guests' own, the method passed its check against 73 measured couplings of 45 centres: HSE06's median error in a coupling's size was 7%, with 65 within 30%. DD-PBE0's was 7%, r²SCAN's 10% and PBEsol's 19%. HSE06's median error in 16 measured quadrupole couplings' sizes was 8%, and 58 of 71 centres had the point group of their source's model. Signs weren't checked, and many of the measured values were read from abstracts or from others' tables. Another 8 measured centres have no finished calculation.", "known_error": "In tests in HSE06 on a few centres, the largest coupling of the atom with the most spin changed by up to 7% in a cell twice as large (5 centres, in SiC, AlN, Si₃N₄ and HfO₂), by up to 3% with a higher cutoff and finer grids (9 centres), and by under 1% when relaxed further (10). In the first two of those tests, weaker couplings changed by up to 11% and 6%. All of those were at the Γ point. For five more centres in smaller cells of InGaZnO₄, In₂O₃ and ZnO, three of them at a mean-value point, the higher cutoff and finer grids changed none by over 4%. In narrower gaps the spin reaches further, and the errors are larger: for Se⁺ in Si, in PBEsol, 512 sites on a mesh changed the nearest Si's coupling by about 20%, and a weaker one by over a factor of two. Each PAW file was tested on a few small radicals or free ions, against all-electron X2C in PySCF in the same functional, with the coupling's operator by our own code. Each isotope below has VASP's error in a for the worst test with s-like spin, and for the worst with pure p or d spin, whose a comes from polarisation alone, where there was such a test. Those errors are percentages of the all-electron HSE06 value, and a positive one lies on the side away from zero. With p or d spin, much of r²SCAN's and PBEsol's difference from HSE06 in a is this error in the core's treatment, so b and the atoms' spins compare the functionals more fairly. The field gradients weren't tested in that way. Quadrupole couplings of B, Zn, Ga, Ge and In may be somewhat off. Searching 61 defects again, with three times the random moves, found a lower state at 7 of their 183 stable charges (4%).", "definitions": "Couplings are for H = S·A·I, with the state's whole spin S, and include the sign of the isotope's magnetic moment. The isotropic part a is the contact term. The axial part b is half of the dipolar principal value of largest size, so an axial tensor has a + 2b along its axis and a − b across it. At g = 2, 28.0 MHz splits a line by 1 mT. Vzz is the electric field gradient's principal value of largest size, and η is |Vxx − Vyy|/|Vzz|. In the methods other than HSE06, b and Vzz are from the principal values whose axes lie nearest to HSE06's. An atom's spin is the net spin, in electrons, of all the space that is nearer to it than to any other atom, so a vacancy's is shared among its neighbours. The parts by angular momentum are those within its PAW sphere, which misses much of a diffuse orbital and can take in some of a neighbour's. Places are in Å from the defect's middle. They and the axes are in the Cartesian frame of the primitive cell below. A small v is a vacancy.", "structure_in_HSE06": {"in_words": "One S lies 0.40 Å from a 4-fold site of N, with 3 Ga at 2.24 to 2.27 Å. A 4-fold site of Ga is empty, 1.54 Å from the S.", "atoms_as_element_x_y_z_spin": ["S 0.62 -0.38 -0.26 0.02", "N -0.62 2.39 -0.44 0.01", "N -0.62 0.36 2.42 0.01", "N -2.44 -0.68 -0.48 0.86", "Ga 0.96 -2.51 0.33 0.00", "Ga 0.95 -0.53 -2.49 0.00", "Ga 2.64 0.46 0.33 0.01"]}, "spin_on_all_atoms_by_element": {"HSE06": {"Ga": -0.01, "N": 0.98, "S": 0.02}, "DD-PBE0": {"Ga": 0.0, "N": 0.98, "S": 0.03}, "r²SCAN": {"Ga": -0.01, "N": 0.99, "S": 0.02}, "PBEsol": {"Ga": 0.01, "N": 0.97, "S": 0.01}, "PBEsol on the mesh": {"Ga": 0.01, "N": 0.97, "S": 0.02}}, "isotopes": {"³³S": {"I": "3/2", "γ/2π_MHz/T": 3.272, "Q_barn": -0.0678, "natural_abundance_percent": 0.76, "tests_on_radicals": {"with s-like spin": {"all_electron_a_in_HSE06_MHz": 230, "VASP's_error_percent": {"HSE06": 1, "r²SCAN": -3, "PBEsol": 3}}, "with pure p spin": {"all_electron_a_in_HSE06_MHz": 34.3, "VASP's_error_percent": {"HSE06": -1, "r²SCAN": -18, "PBEsol": 18}}, "VASP's_error_in_b_in_HSE06_percent": 0}}, "¹⁴N": {"I": "1", "γ/2π_MHz/T": 3.078, "Q_barn": 0.02044, "natural_abundance_percent": 99.632, "tests_on_radicals": {"with s-like spin": {"all_electron_a_in_HSE06_MHz": 127, "VASP's_error_percent": {"HSE06": 2, "r²SCAN": 13, "PBEsol": 5}}, "with pure p spin": {"all_electron_a_in_HSE06_MHz": 26.2, "VASP's_error_percent": {"HSE06": 6, "r²SCAN": 67, "PBEsol": 22}}, "VASP's_error_in_b_in_HSE06_percent": 3}}, "⁶⁹Ga": {"I": "3/2", "γ/2π_MHz/T": 10.248, "Q_barn": 0.171, "natural_abundance_percent": 60.108, "tests_on_radicals": {"with s-like spin": {"all_electron_a_in_HSE06_MHz": 1783, "VASP's_error_percent": {"HSE06": -1, "r²SCAN": -3, "PBEsol": 0}}, "with pure p spin": {"all_electron_a_in_HSE06_MHz": -310, "VASP's_error_percent": {"HSE06": 22, "r²SCAN": 31, "PBEsol": 5}}, "VASP's_error_in_b_in_HSE06_percent": -2}}}, "about_the_shells": "No symmetry was imposed on the runs. The approximate point group has those of the crystal's operations that keep the nearby atoms within 0.07 Å (0.2 Å in a flexible network, if its bonds match), and the main spins and their couplings within 15%, in HSE06 or on a mesh if one was run. Spins and tensors are averaged over it, since the supercell and its k-point often have less symmetry than the defect. Where they split like nuclei by more than that, the group found is too low. A shell is the nuclei of one element that lie about as far from the defect's middle and whose principal values match within about 5% of the largest, by symmetry or by chance. Its values are their mean, and its place, neighbours and axis are those of one of them. Only the defect's own atoms, those with the most spin and the most strongly coupled are given, and none that lies nearly as close to the defect's image in the next cell. The values are for one frozen structure, whose spin can be gathered on fewer atoms than ESR finds. A real centre that hops or tunnels between like distortions shows their average, and one on another of the host's sites may differ.", "approximate_point_group": "C1", "shells": [{"nucleus": "³³S", "count": 1, "role": "the defect's own", "place_Å": "0.62 -0.38 -0.26", "from_the_nearest_atom_with_the_most_spin_Å": 3.08, "neighbours": "3 Ga at 2.24 to 2.27 Å", "spin_on_each_atom": {"HSE06": 0.024, "DD-PBE0": 0.025, "r²SCAN": 0.024, "PBEsol": 0.015, "PBEsol on the mesh": 0.017}, "spin_in_its_sphere_in_HSE06": {"s": 0.003, "p": 0.015, "d": 0.001}, "isotropic_a_MHz": {"HSE06": 16.3, "DD-PBE0": 14.9, "r²SCAN": 13.4, "PBEsol": -2.39, "PBEsol on the mesh": -1.73}, "axial_b_MHz": {"HSE06": 2.46, "DD-PBE0": 2.61, "r²SCAN": 2.43, "PBEsol": 1.6, "PBEsol on the mesh": 1.56}, "principal_values_in_HSE06_MHz": [21.2, 13.8, 13.7], "axis_of_b_in_HSE06": "0.99 -0.09 -0.08", "quadrupole_coupling_eQVzz/h_MHz": {"HSE06": 6.26, "DD-PBE0": 6.28, "r²SCAN": 6.27, "PBEsol": 7.34, "PBEsol on the mesh": 7.25}, "η_in_HSE06": 0.13}, {"nucleus": "¹⁴N", "count": 1, "role": "the one with the most spin in HSE06", "place_Å": "-2.44 -0.68 -0.48", "neighbours": "3 Ga at 1.93 to 1.94 Å", "spin_on_each_atom": {"HSE06": 0.857, "DD-PBE0": 0.834, "r²SCAN": 0.815, "PBEsol": 0.608, "PBEsol on the mesh": 0.608}, "spin_in_its_sphere_in_HSE06": {"s": 0.024, "p": 0.548}, "isotropic_a_MHz": {"HSE06": 38.3, "DD-PBE0": 35.1, "r²SCAN": 62.3, "PBEsol": 22.2, "PBEsol on the mesh": 22.5}, "core's_part_of_a_in_HSE06_MHz": -39.9, "axial_b_MHz": {"HSE06": 39.1, "DD-PBE0": 38.4, "r²SCAN": 37.9, "PBEsol": 27.7, "PBEsol on the mesh": 27.6}, "principal_values_in_HSE06_MHz": [117, -0.89, -0.81], "axis_of_b_in_HSE06": "0.83 0.46 0.32", "quadrupole_coupling_eQVzz/h_MHz": {"HSE06": 4.19, "DD-PBE0": 4.03, "r²SCAN": 3.8, "PBEsol": 2.06, "PBEsol on the mesh": 2.03}, "η_in_HSE06": 0.06}, {"nucleus": "⁶⁹Ga", "count": 1, "place_Å": "-2.20 -2.43 0.29", "from_the_nearest_atom_with_the_most_spin_Å": 1.93, "neighbours": "4 N at 1.93 to 1.95 Å", "spin_on_each_atom": {"HSE06": -0.005, "DD-PBE0": -0.005, "r²SCAN": -0.007, "PBEsol": -0.002, "PBEsol on the mesh": -0.002}, "spin_in_its_sphere_in_HSE06": {"s": -0.006, "p": -0.011, "d": 0.009}, "isotropic_a_MHz": {"HSE06": -104, "DD-PBE0": -99.8, "r²SCAN": -107, "PBEsol": -79.8, "PBEsol on the mesh": -77.3}, "axial_b_MHz": {"HSE06": 1.15, "DD-PBE0": 1.03, "r²SCAN": 1.25, "PBEsol": 1.18, "PBEsol on the mesh": 1.13}, "principal_values_in_HSE06_MHz": [-106, -105, -102], "axis_of_b_in_HSE06": "0.88 -0.09 0.46", "quadrupole_coupling_eQVzz/h_MHz": {"HSE06": 11.7, "DD-PBE0": 11.7, "r²SCAN": 11.4, "PBEsol": 10.6, "PBEsol on the mesh": 10.5}, "η_in_HSE06": 0.36}, {"nucleus": "⁶⁹Ga", "count": 1, "place_Å": "-3.82 0.42 0.29", "from_the_nearest_atom_with_the_most_spin_Å": 1.93, "neighbours": "4 N at 1.93 to 1.96 Å", "spin_on_each_atom": {"HSE06": -0.004, "DD-PBE0": -0.004, "r²SCAN": -0.006, "PBEsol": -0.003, "PBEsol on the mesh": -0.002}, "spin_in_its_sphere_in_HSE06": {"s": -0.006, "p": -0.011, "d": 0.009}, "isotropic_a_MHz": {"HSE06": -101, "DD-PBE0": -97.0, "r²SCAN": -104, "PBEsol": -76.1, "PBEsol on the mesh": -75.6}, "axial_b_MHz": {"HSE06": 1.11, "DD-PBE0": 0.97, "r²SCAN": 1.16, "PBEsol": 1.29, "PBEsol on the mesh": 1.15}, "principal_values_in_HSE06_MHz": [-102, -102, -99.0], "axis_of_b_in_HSE06": "0.29 0.79 0.54", "quadrupole_coupling_eQVzz/h_MHz": {"HSE06": 14.3, "DD-PBE0": 14.2, "r²SCAN": 13.9, "PBEsol": 13.2, "PBEsol on the mesh": 13.1}, "η_in_HSE06": 0.21}, {"nucleus": "⁶⁹Ga", "count": 1, "place_Å": "-2.20 -0.53 -2.40", "from_the_nearest_atom_with_the_most_spin_Å": 1.94, "neighbours": "4 N at 1.92 to 1.95 Å", "spin_on_each_atom": {"HSE06": -0.003, "DD-PBE0": -0.002, "r²SCAN": -0.004, "PBEsol": 0.0, "PBEsol on the mesh": 0.0}, "spin_in_its_sphere_in_HSE06": {"s": -0.005, "p": -0.011, "d": 0.01}, "isotropic_a_MHz": {"HSE06": -96.9, "DD-PBE0": -92.9, "r²SCAN": -101, "PBEsol": -73.2, "PBEsol on the mesh": -72.5}, "axial_b_MHz": {"HSE06": 3.38, "DD-PBE0": 3.36, "r²SCAN": 3.31, "PBEsol": 3.11, "PBEsol on the mesh": 3.05}, "principal_values_in_HSE06_MHz": [-102, -98.2, -90.1], "axis_of_b_in_HSE06": "0.74 0.43 -0.51", "quadrupole_coupling_eQVzz/h_MHz": {"HSE06": 12.4, "DD-PBE0": 12.1, "r²SCAN": 11.5, "PBEsol": 9.74, "PBEsol on the mesh": 9.75}, "η_in_HSE06": 0.88}, {"nucleus": "⁶⁹Ga", "count": 1, "place_Å": "2.64 0.46 0.33", "from_the_nearest_atom_with_the_most_spin_Å": 5.27, "neighbours": "3 N at 1.92 to 1.94 Å and 1 S at 2.27 Å", "spin_on_each_atom": {"HSE06": 0.006, "DD-PBE0": 0.007, "r²SCAN": 0.007, "PBEsol": 0.005, "PBEsol on the mesh": 0.006}, "spin_in_its_sphere_in_HSE06": {"s": 0.001, "p": 0.004, "d": 0.001}, "isotropic_a_MHz": {"PBEsol": 9.37, "PBEsol on the mesh": 6.43}, "axial_b_MHz": {"HSE06": 2.67, "DD-PBE0": 2.84, "r²SCAN": 2.99, "PBEsol": 2.67, "PBEsol on the mesh": 2.77}, "principal_values_in_HSE06_MHz": [16.9, 8.93, 8.84], "axis_of_b_in_HSE06": "0.80 0.49 0.34", "quadrupole_coupling_eQVzz/h_MHz": {"HSE06": 23.8, "DD-PBE0": 23.6, "r²SCAN": 22.8, "PBEsol": 21.5, "PBEsol on the mesh": 21.4}, "η_in_HSE06": 0.32}, {"nucleus": "¹⁴N", "count": 1, "place_Å": "-5.40 -0.54 -0.37", "from_the_nearest_atom_with_the_most_spin_Å": 2.97, "neighbours": "4 Ga at 1.95 to 1.96 Å", "spin_on_each_atom": {"HSE06": 0.036, "DD-PBE0": 0.039, "r²SCAN": 0.04, "PBEsol": 0.036, "PBEsol on the mesh": 0.037}, "spin_in_its_sphere_in_HSE06": {"s": 0.002, "p": 0.026}, "isotropic_a_MHz": {"HSE06": 5.49, "DD-PBE0": 5.2, "r²SCAN": 6.0, "PBEsol": 3.43, "PBEsol on the mesh": 3.64}, "core's_part_of_a_in_HSE06_MHz": -1.94, "axial_b_MHz": {"HSE06": 2.08, "DD-PBE0": 2.19, "r²SCAN": 2.3, "PBEsol": 1.95, "PBEsol on the mesh": 2.0}, "principal_values_in_HSE06_MHz": [9.64, 3.42, 3.41], "axis_of_b_in_HSE06": "0.99 0.10 0.04", "quadrupole_coupling_eQVzz/h_MHz": {"HSE06": -0.07, "DD-PBE0": -0.08, "r²SCAN": -0.08, "PBEsol": -0.12, "PBEsol on the mesh": -0.1}}, {"nucleus": "⁶⁹Ga", "count": 1, "place_Å": "-6.99 0.37 0.27", "from_the_nearest_atom_with_the_most_spin_Å": 4.73, "neighbours": "4 N at 1.94 to 1.95 Å", "spin_on_each_atom": {"HSE06": 0.003, "DD-PBE0": 0.003, "r²SCAN": 0.003, "PBEsol": 0.003, "PBEsol on the mesh": 0.003}, "spin_in_its_sphere_in_HSE06": {"p": 0.003, "d": 0.001}, "isotropic_a_MHz": {"PBEsol": 5.58, "PBEsol on the mesh": 2.6}, "axial_b_MHz": {"HSE06": 1.98, "DD-PBE0": 2.11, "r²SCAN": 2.2, "PBEsol": 1.84, "PBEsol on the mesh": 2.05}, "principal_values_in_HSE06_MHz": [9.61, 3.73, 3.59], "axis_of_b_in_HSE06": "0.76 -0.55 -0.34", "quadrupole_coupling_eQVzz/h_MHz": {"HSE06": -2.07, "DD-PBE0": -2.05, "r²SCAN": -1.97, "PBEsol": -1.33, "PBEsol on the mesh": -1.5}, "η_in_HSE06": 0.66}], "agreement_between_methods": {"about": "Each is against HSE06. The overlap is 1 − Σ|s − s′|/Σ(|s| + |s′|) over all atoms, and is 1 where their spins are the same. The counts and the mean are over the shells above that have a principal value of 5 MHz or more in HSE06, and the mean is of the changes' sizes, in the principal value whose axis lies nearest to that of HSE06's largest.", "DD-PBE0": {"overlap_of_the_atoms'_spins": 0.98, "shells_with_the_same_sign_of_a": "8 of 8", "same_strongest_shell": true, "mean_change_in_the_largest_principal_value_percent": 3}, "r²SCAN": {"overlap_of_the_atoms'_spins": 0.95, "shells_with_the_same_sign_of_a": "8 of 8", "same_strongest_shell": true, "mean_change_in_the_largest_principal_value_percent": 7}, "PBEsol": {"overlap_of_the_atoms'_spins": 0.75, "shells_with_the_same_sign_of_a": "7 of 8", "same_strongest_shell": false, "mean_change_in_the_largest_principal_value_percent": 30}}, "host_crystal": {"space_group": "P6_3mc", "primitive_cell_Å": ["3.1839 0.0000 0.0000", "-1.5920 2.7574 0.0000", "0.0000 0.0000 5.1846"], "supercell_matrix": [[3, -1, 1], [-2, -3, 2], [1, -2, -2]], "nearest_image_Å": 12.6}, "run_times": ["a rough start in PBEsol or PBEsol+U, an HSE06 relaxation, and the couplings in HSE06 and then in the three other methods, and in PBEsol on a mesh, in VASP (155 atoms): 7,145 s on 32 vCPUs (Intel Xeon)."]}